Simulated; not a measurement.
{"formula": "Ba2Sr3As4", "space_group": "P2_1/c", "property": "point defect", "of": {"defect": "Si on As's site", "site": ["As", "4e", 0.003, 0.1085, 0.6097]}, "method": {"name": "HSE06 supercell at one k-point, with the atoms held where r²SCAN+rVV10 left them after a search in PBEsol, and corrected for its size", "program": "VASP 6.6.1, with our DFT code for the band gap and the permittivities, and pydefect 0.10.1 for the correction", "known_error": "Only two deep acceptors' levels were checked, which were 0.06 and 0.13 eV deeper than measured."}, "notes": ["Each charge's spin was chosen in PBEsol, at a k-point that splits degenerate levels, so a higher one may be the true one. Only the nearest neighbours are listed, so longer bonds may be left out."], "caution": "Some of these results are doubtful; see the notes after them.", "structure": {"cell": {"a": 8.911, "b": 8.352, "c": 8.284, "beta": 114.13}, "sites": [["Ba", "4e", 0.3058, 0.1785, 0.4529], ["Sr", "2a", 0, 0, 0], ["Sr", "4e", 0.2854, 0.6516, 0.288], ["As", "4e", 0.003, 0.1085, 0.6097], ["As", "4e", 0.3954, 0.5349, 0.6785]], "relaxed_in": "r²SCAN+rVV10", "starting_structure": "a guess, made by putting other elements into another crystal's structure, and relaxing or resizing it with learned potentials"}, "values": {"host_band_gap_eV": 1.29, "stable_charges": null, "transition_levels": [{"charges": "+1/-1", "above_valence_band_eV": null, "below_conduction_band_eV": null}]}, "ground_state": {"method": "r²SCAN+rVV10", "program": "our DFT code", "energy_above_hull_meV_per_atom": 0, "magnetic_order": "none"}, "notes_on_the_results": {"notes": ["Charges from +1 to −1 were calculated, in a supercell of 54 atoms whose images lie 11.8 Å apart. There, at one k-point, VASP relaxed eight defect structures with PBEsol, and then, with r²SCAN+rVV10, the best at each charge that the defect held. A relaxation stops, often at its first step in the second functional, once it is predicted to gain under 4 meV more in the first or 8 meV in the second, and that gain is counted. One that runs out of steps may have up to 50 meV left. The size correction (after Kumagai and Oba) uses a static permittivity of 18 to 21 by axis. Of two sites it is on the one that is lowest at a charge of −1, by 1.13 eV in PBEsol. Its other charges were started only there, and on another site its levels may differ.", "VASP then ran HSE06 on two of the defect's structures and on the perfect cell, with the atoms held. Those are the states that were stable in r²SCAN or might become so, and the hybrid hasn't tested any other charge. The valence-band top is the perfect cell's highest level, moved by r²SCAN's step from its k-point to the true top, and the gap of 1.3 eV is HSE06's by our DFT code.", "As the Fermi level rises through the gap, the defect's charge seems to go from +1 to −1. (+1/−1) isn't settled: at a charge of 0, its hole might trap itself in so polar a crystal, and no distortion that would trap it was calculated. Whatever that state's energy, the charges +1 and −1 cross 0.40 eV above the valence-band top and 0.89 eV below the conduction-band bottom, so the acceptor level is at least that deep. The charge of +1 may not be stable at all, since the state at a charge of 0 may lie lower.", "Counting from the valence-band top, the study from r²SCAN+rVV10's energies, in the same gap, has (+1/−1) unsettled at 0.41 eV. Not all of that study's levels are settled.", "At a charge of −1, it has 1 As at 2.54 Å, where As had 1 As at 2.55 Å. At a charge of +1, with two unpaired electrons and 45% of the atoms' spin on one Si, it has 1 As at 2.36 Å, where As had 1 As at 2.55 Å.", "The remaining notes are on the crystal's structure and ground state.", "At its size, the gap in r²SCAN+rVV10 is typically 20 to 40% too narrow, by our tests, and can be under half the real one."]}, "run_times": {"this_property": ["Our DFT code, r²SCAN single point (18 atoms, 16 k-points): 13 s on 4 vCPUs (Intel Xeon).", "Our DFT code, r²SCAN single point (18 atoms, 72 k-points): 20 s on 16 vCPUs (Intel Xeon).", "Our DFT code, r²SCAN single point with band energies, 4 runs (18 atoms, 16 k-points): from 10 s (bands at 20 k-points) to 20 s (bands at 55 k-points) on 16 vCPUs (Intel Xeon), summing to 61 s.", "Our DFT code, r²SCAN single point with band energies, 3 runs (18 atoms): from 24 s (16 k-points, bands at 5 k-points) to 43 s (36 k-points, bands at 4 k-points) on 4 vCPUs (Intel Xeon), summing to 92 s.", "Our DFT code, HSE06 single point with band energies (18 atoms, 36 k-points, bands at 7 k-points): 10 min on 32 vCPUs (Intel Xeon).", "Our DFT code, r²SCAN DFPT Γ-point phonons, permittivity and Born charges with their ground state (18 atoms, 40 k-points, 192-point k-mesh for the field's response in a reduced basis): 27 min on 16 vCPUs (Intel Xeon).", "pydefect, finite-size charge corrections, 10 runs: 2 to 3 s each on 4 vCPUs (AMD EPYC), summing to 21 s.", "Its runs, timed or not, include those on the perfect crystal, and the semilocal search for the defect's structures."]}}